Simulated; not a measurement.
{"formula": "C14H30CuN8O2S2", "space_group": "P-1", "property": "electric field gradients and quadrupole couplings", "method": {"name": "r²SCAN+rVV10", "program": "dft", "known_error": "In our tests on 74 crystals, none a known magnet or with a U, 83 quadrupole couplings lay typically 10% from the measured ones, but small ones can be far off, and in four salts with nearly degenerate d orbitals Fe's Mössbauer splittings were mostly 1.6 to 3 times too large."}, "notes": ["The gradients are for atoms at rest. Vzz is the tensor's principal value of largest size. A coupling is the size of eQVzz/h, for the isotope's tabulated quadrupole moment Q (Stone, IAEA, INDC(NDS)-0833, 2021). A site's number counts its element's sites in the structure's order.", "The gradients are those of the magnetic state, whose order, uneven filling of the orbitals or slight distortion can give a site a gradient or an asymmetry that the structure's symmetry forbids. Where it makes a site's atoms differ, the largest is given. An NQR line leaves out the hyperfine field of that order, which would split it.", "Our tests had no ²H, and no ¹⁴N in a molecule. Where water or a CH₃, NH₃ or NH₄ group turns, a measured coupling is an average, and can be far smaller.", "The remaining notes are on the crystal's structure and ground state.", "Without a U, the gap in r²SCAN+rVV10 of a compound with moments on an open d shell can be several times too narrow.", "r²SCAN+rVV10 can choose the wrong magnetic order, or give one to a crystal that really has none."], "caution": "Some of these results are doubtful; see the notes after them.", "values": {"sites": {"Cu": {"Vzz_1e21_V_per_m2": -3.85, "asymmetry": 0.26, "Vzz_axis": "at 88° to its shortest bond (to N)", "isotope": "63Cu", "quadrupole_coupling_size_MHz": 20.5, "highest_NQR_line_MHz": 10.4}, "C1": {"Vzz_1e21_V_per_m2": -2.93, "asymmetry": 0.89}, "C2": {"Vzz_1e21_V_per_m2": -2.83, "asymmetry": 0.92}, "C3": {"Vzz_1e21_V_per_m2": 2.75, "asymmetry": 0.27}, "C4": {"Vzz_1e21_V_per_m2": 2.73, "asymmetry": 0.34}, "C5": {"Vzz_1e21_V_per_m2": 2.36, "asymmetry": 0.2}, "C6": {"Vzz_1e21_V_per_m2": 3.48, "asymmetry": 0.36}, "C7": {"Vzz_1e21_V_per_m2": -3.17, "asymmetry": 0.03}, "O": {"Vzz_1e21_V_per_m2": 15.8, "asymmetry": 0.98, "isotope": "17O", "quadrupole_coupling_size_MHz": 9.76, "highest_NQR_line_MHz": 2.59}, "N1": {"Vzz_1e21_V_per_m2": -5.93, "asymmetry": 0.45, "isotope": "14N", "quadrupole_coupling_size_MHz": 2.93, "highest_NQR_line_MHz": 2.53}, "N2": {"Vzz_1e21_V_per_m2": -6.04, "asymmetry": 0.35, "isotope": "14N", "quadrupole_coupling_size_MHz": 2.99, "highest_NQR_line_MHz": 2.5}, "N3": {"Vzz_1e21_V_per_m2": -12.3, "asymmetry": 0.01, "isotope": "14N", "quadrupole_coupling_size_MHz": 6.07, "highest_NQR_line_MHz": 4.57}, "N4": {"Vzz_1e21_V_per_m2": -4.69, "asymmetry": 0.1, "isotope": "14N", "quadrupole_coupling_size_MHz": 2.32, "highest_NQR_line_MHz": 1.8}, "H1": {"Vzz_1e21_V_per_m2": 2.71, "asymmetry": 0.06, "isotope": "2H", "quadrupole_coupling_size_MHz": 0.187, "highest_NQR_line_MHz": 0.143}, "H2": {"Vzz_1e21_V_per_m2": 2.7, "asymmetry": 0.04, "isotope": "2H", "quadrupole_coupling_size_MHz": 0.186, "highest_NQR_line_MHz": 0.142}, "H3": {"Vzz_1e21_V_per_m2": 2.5, "asymmetry": 0.05, "isotope": "2H", "quadrupole_coupling_size_MHz": 0.173, "highest_NQR_line_MHz": 0.132}, "H4": {"Vzz_1e21_V_per_m2": 2.67, "asymmetry": 0.05, "isotope": "2H", "quadrupole_coupling_size_MHz": 0.184, "highest_NQR_line_MHz": 0.14}, "H5": {"Vzz_1e21_V_per_m2": 2.63, "asymmetry": 0.06, "isotope": "2H", "quadrupole_coupling_size_MHz": 0.182, "highest_NQR_line_MHz": 0.139}, "H6": {"Vzz_1e21_V_per_m2": 2.64, "asymmetry": 0.06, "isotope": "2H", "quadrupole_coupling_size_MHz": 0.182, "highest_NQR_line_MHz": 0.14}, "H7": {"Vzz_1e21_V_per_m2": 2.65, "asymmetry": 0.04, "isotope": "2H", "quadrupole_coupling_size_MHz": 0.183, "highest_NQR_line_MHz": 0.139}, "H8": {"Vzz_1e21_V_per_m2": 2.64, "asymmetry": 0.04, "isotope": "2H", "quadrupole_coupling_size_MHz": 0.183, "highest_NQR_line_MHz": 0.139}, "H9": {"Vzz_1e21_V_per_m2": 3.03, "asymmetry": 0.14, "isotope": "2H", "quadrupole_coupling_size_MHz": 0.209, "highest_NQR_line_MHz": 0.164}, "H10": {"Vzz_1e21_V_per_m2": 3.04, "asymmetry": 0.1, "isotope": "2H", "quadrupole_coupling_size_MHz": 0.21, "highest_NQR_line_MHz": 0.163}, "H11": {"Vzz_1e21_V_per_m2": 2.66, "asymmetry": 0.05, "isotope": "2H", "quadrupole_coupling_size_MHz": 0.184, "highest_NQR_line_MHz": 0.14}, "H12": {"Vzz_1e21_V_per_m2": 2.69, "asymmetry": 0.09, "isotope": "2H", "quadrupole_coupling_size_MHz": 0.186, "highest_NQR_line_MHz": 0.143}, "H13": {"Vzz_1e21_V_per_m2": 2.65, "asymmetry": 0.07, "isotope": "2H", "quadrupole_coupling_size_MHz": 0.183, "highest_NQR_line_MHz": 0.14}, "H14": {"Vzz_1e21_V_per_m2": 2.56, "asymmetry": 0.06, "isotope": "2H", "quadrupole_coupling_size_MHz": 0.177, "highest_NQR_line_MHz": 0.135}, "H15": {"Vzz_1e21_V_per_m2": 3.07, "asymmetry": 0.19, "isotope": "2H", "quadrupole_coupling_size_MHz": 0.212, "highest_NQR_line_MHz": 0.169}, "S": {"Vzz_1e21_V_per_m2": 21.8, "asymmetry": 0.12, "isotope": "33S", "quadrupole_coupling_size_MHz": 36.6, "highest_NQR_line_MHz": 18.3}}}, "structure": {"cell": {"a": 6.943, "b": 9.193, "c": 9.402, "alpha": 112.72, "beta": 106.79, "gamma": 103.03}, "sites": [["Cu", "1a", 0, 0, 0], ["C", "2i", 0.0252, 0.04, 0.3355], ["C", "2i", 0.026, 0.7703, 0.1497], ["C", "2i", 0.0324, 0.2848, 0.2812], ["C", "2i", 0.0303, 0.6793, 0.8664], ["C", "2i", 0.2904, 0.2207, 0.7829], ["C", "2i", 0.3527, 0.391, 0.7832], ["C", "2i", 0.4312, 0.7823, 0.6078], ["O", "2i", 0.4224, 0.5426, 0.1771], ["N", "2i", 0.0559, 0.2303, 0.0154], ["N", "2i", 0.055, 0.9024, 0.79], ["N", "2i", 0.0579, 0.1418, 0.7353], ["N", "2i", 0.36, 0.7131, 0.4589], ["H", "2i", 0.0186, 0.3618, 0.8756], ["H", "2i", 0.0358, 0.4579, 0.1795], ["H", "2i", 0.0217, 0.9046, 0.5601], ["H", "2i", 0.032, 0.6544, 0.6283], ["H", "2i", 0.2025, 0.089, 0.3848], ["H", "2i", 0.2033, 0.8318, 0.2078], ["H", "2i", 0.2096, 0.3334, 0.3478], ["H", "2i", 0.2075, 0.7287, 0.9336], ["H", "2i", 0.221, 0.2977, 0.0733], ["H", "2i", 0.2204, 0.9388, 0.828], ["H", "2i", 0.2528, 0.3748, 0.6597], ["H", "2i", 0.3245, 0.4847, 0.8806], ["H", "2i", 0.3303, 0.1324, 0.6893], ["H", "2i", 0.3943, 0.2402, 0.9075], ["H", "2i", 0.3999, 0.6085, 0.278], ["S", "2i", 0.4679, 0.1195, 0.1845]], "relaxed_in": "r²SCAN+rVV10", "starting_structure": "a measured one from the Crystallography Open Database"}, "ground_state": {"method": "r²SCAN+rVV10", "program": "dft", "energy_above_hull_meV_per_atom": 180, "magnetic_order": "ferromagnetic", "kind_of_order_is_decided_in_this_method": false}, "notes_on_the_results": {"notes": ["By Löwdin's projections, Cu's d orbitals hold 9.40 electrons, and dxy + dx²−y² − (dxz + dyz)/2 − dz² is −0.49, with z along the axis of Vzz. These counts move charge from anions to cations, so they compare only between sites with like neighbours, and to about 0.03 electron. A positive imbalance makes Vzz more positive, but uneven p orbitals, which aren't counted, often outweigh it.", "Where the asymmetry is near 1, Vzz's sign and axis say little.", "The remaining notes are on the crystal's structure and ground state.", "Its volume ends 6% smaller than in the measured structure from which it began. The calculation leaves out thermal and zero-point expansion.", "The magnetic order is undecided, since the lowest states are too close to rank with confidence.", "The gap depends on the order: in r²SCAN+rVV10 and on the same k-points, another state, with opposed spins and no net moment, has a gap that is 0.11 eV wider."]}, "run_times": {"this_property": ["r²SCAN+rVV10 single point with electric field gradients (57 atoms, 96 k-points, spin-polarised): 70 s on 16 vCPUs (AMD EPYC).", "r²SCAN+rVV10 single point (57 atoms, 96 k-points, spin-polarised): 1.8 min on 16 vCPUs (AMD EPYC).", "Together these used 48 vCPU-minutes."]}}